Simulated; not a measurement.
{"formula": "Rb5Pu3O12", "space_group": "P-62m", "property": "electric field gradients and quadrupole couplings", "method": {"name": "r²SCAN+U (U = 1 eV on Pu)", "program": "dft", "known_error": "In our tests on 74 crystals, none a known magnet or with a U, 83 quadrupole couplings lay typically 10% from the measured ones, but small ones can be far off, and in four salts with nearly degenerate d orbitals Fe's Mössbauer splittings were mostly 1.6 to 3 times too large."}, "notes": ["The gradients are for atoms at rest. Vzz is the tensor's principal value of largest size. A coupling is the size of eQVzz/h, for the isotope's tabulated quadrupole moment Q (Stone, IAEA, INDC(NDS)-0833, 2021). A site's number counts its element's sites in the structure's order.", "Spin–orbit coupling is left out, which can move the gradients at and beside Pu. In our tests it moved some heavy elements' by next to nothing, and Bi's in Bi₂Se₃ by over half.", "The gradients are those of the magnetic state, whose order, uneven filling of the orbitals or slight distortion can give a site a gradient or an asymmetry that the structure's symmetry forbids. Where it makes a site's atoms differ, the largest is given. An NQR line leaves out the hyperfine field of that order, which would split it.", "The remaining notes are on the crystal's structure and ground state.", "r²SCAN+U can choose the wrong magnetic order, or give one to a crystal that really has none."], "caution": "Some of these results are doubtful; see the notes after them.", "structure": {"cell": {"a": 11.193, "c": 3.482}, "sites": [["Rb", "2c", "1/3", "2/3", 0], ["Rb", "3f", 0.2811, 0, 0], ["Pu", "3g", 0.658, 0, 0.5], ["O", "3f", 0.5398, 0, 0], ["O", "3f", 0.7748, 0, 0], ["O", "6k", 0.1909, 0.7575, 0.5]], "relaxed_in": "r²SCAN+U (U = 1 eV on Pu)", "starting_structure": "a calculated one from the Alexandria database"}, "values": {"sites": {"Rb1": {"Vzz_1e21_V_per_m2": 3.51, "asymmetry": 0.0, "Vzz_axis": "along c", "isotope": "87Rb", "quadrupole_coupling_size_MHz": 11.3, "highest_NQR_line_MHz": 5.67}, "Rb2": {"Vzz_1e21_V_per_m2": 9.48, "asymmetry": 0.43, "Vzz_axis": "along c", "isotope": "87Rb", "quadrupole_coupling_size_MHz": 30.6, "highest_NQR_line_MHz": 15.8}, "Pu": {"Vzz_1e21_V_per_m2": null}, "O1": {"Vzz_1e21_V_per_m2": -4.29, "asymmetry": 0.69, "isotope": "17O", "quadrupole_coupling_size_MHz": 2.65, "highest_NQR_line_MHz": 0.739}, "O2": {"Vzz_1e21_V_per_m2": -5.15, "asymmetry": 0.62, "isotope": "17O", "quadrupole_coupling_size_MHz": 3.19, "highest_NQR_line_MHz": 0.897}, "O3": {"Vzz_1e21_V_per_m2": 5.34, "asymmetry": 0.41, "isotope": "17O", "quadrupole_coupling_size_MHz": 3.31, "highest_NQR_line_MHz": 0.962}}}, "ground_state": {"method": "r²SCAN+U", "program": "dft", "energy_above_hull_meV_per_atom": 22, "magnetic_order": "ferromagnetic", "kind_of_order_is_decided_in_this_method": false}, "notes_on_the_results": {"notes": ["In 10²¹ V/m², Vzz comes out as −105 (asymmetry 0.80) at Pu. That isn't given as a value, since the f shell may be partly filled, and this calculation can't be relied on for which of its orbitals are filled.", "At O1, O2 and O3, a coarser mesh of k-points may change the gradient by up to a quarter, or by 0.04 × 10²¹ V/m² where it is small.", "The remaining notes are on the crystal's structure and ground state.", "The ground state's moments on plutonium are the spins alone, without the orbital moments that spin–orbit coupling brings. The real moments on plutonium, and their order, may be quite different, or they may vanish.", "The magnetic order is undecided, since the lowest states are too close to rank with confidence.", "The electrons with a U may settle in several states, and this is the lowest that a search found in this cell.", "The crystal comes out as a metal with its U, which suits insulators: a U favours moments, and an order of charges or orbitals that would open a gap can be missed."]}, "run_times": {"this_property": ["r²SCAN+U single point with electric field gradients, 2 runs (20 atoms, spin-polarised): 1.9 min (350 k-points) and 2.7 min (648 k-points) on 16 vCPUs (Intel Xeon)."]}}